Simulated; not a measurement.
{"formula": "V4O7F5", "space_group": "P1", "property": "relaxed structure and formation energy", "method": {"name": "r²SCAN+U (U = 1 eV on V)", "program": "dft", "known_error": "On oxides and halides with a U in our tests, it missed measured formation enthalpies by 0.03 eV per atom and volumes by 1% on average. Its competing phases and elements may have used any of our builds. Put on one zero, their energies agreed within 0.13 meV per atom in nine of ten, but about one magnetic run in fifty ended in another state."}, "notes": ["The hull is built from a list of measured and predicted phases of these elements, in the same method. Most of those were relaxed by a learned potential and then loosely by DFT, which in a few left the potential's cell as it was.", "The energies of the metals with a U, and of O₂, F₂ and Cl₂, each have a shift that is fitted to measured formation enthalpies.", "In our tests on fluorides of Cr and Co, the method favoured the metal's higher valence by about 0.2 eV per metal atom, which bears on the energy above the hull.", "A label such as V1 counts that element's sites, in the structure's order.", "The formation energy is relative to V's fitted energy, O₂'s fitted energy and F₂'s fitted energy.", "Its gap is called direct or indirect in the zone of the magnetic cell, which is twice as large as the crystal's primitive cell and folds its bands.", "In our tests on six oxides and oxyhalides of Ti or V with one d electron, the gap in r²SCAN with a U was 0.1 to 0.7 eV too narrow in three, but about 0.8 too wide in the three whose measured gaps are only 0.1 to 0.2 eV.", "r²SCAN+U can choose the wrong magnetic order, or give one to a crystal that really has none.", "A U can give moments to a compound with one d electron that really has none, as it does the metal SrVO₃, and VO₂, whose ions really pair."], "caution": "Some of these results are doubtful; see the notes after them.", "values": {"formation_energy_eV_per_atom": -2.537, "energy_above_hull_meV_per_atom": 37, "band_gap_eV": 1.33, "gap_is_direct": true, "least_direct_gap_eV": 1.33, "density_g_per_cm3": 3.38, "volume_Å3_per_atom": 12.63, "magnetic_order": "antiferromagnetic", "kind_of_order_is_decided_in_this_method": true, "net_moment_μB_per_formula_unit": 0.0, "dimensions_of_bonding": 3, "is_polar": true, "nearest_neighbours_Å": {"V–O": 1.6, "V–F": 1.89}, "neighbours": {"V1": "4 O (1 at 1.60, 2 at 1.90 to 1.92 and 1 at 2.25 Å) and 2 F at 1.95 Å [VO₄F₂ octahedron, uneven bonds, angles 81 to 99°]", "V2": "4 O (2 at 1.60 to 1.69 and 2 at 2.02 to 2.22 Å, the nearest two 103° apart) and 2 F at 1.90 and 1.93 Å [VO₄F₂ octahedron, uneven bonds, angles 78 to 103°]", "V3 and V4": "3 O (2 at 1.60 to 1.67 and 1 at 2.25 to 2.26 Å, the nearest two 104° apart) and 3 F at 1.89 to 2.02 Å [VO₃F₃ octahedron, uneven bonds, angles 76 to 104°]", "O1, O3, O4, O5 and O7": "2 V (1 at 1.60 to 1.64 and 1 at 2.02 to 2.26 Å) (155 to 168° apart)", "O2 and O6": "2 V (1 at 1.67 to 1.69 and 1 at 1.90 to 1.92 Å) (143 to 164° apart)", "F1, F3, F4 and F5": "2 V at 1.89 to 2.02 Å (140 to 154° apart)", "F2": "2 V at 1.92 and 1.93 Å (176° apart)"}, "shortest_distances_of_other_pairs_Å": {"V–V": 3.4}, "lowest_mixture_of_other_formulas": [{"formula": "V2O3F4", "space_group": "C2/c", "share_of_atoms": 0.422, "formation_energy_eV_per_atom": -2.61, "structure_is_from": "our own calculations"}, {"formula": "V2O5", "space_group": "P4/n", "share_of_atoms": 0.328, "formation_energy_eV_per_atom": -2.296, "structure_is_from": "our own calculations"}, {"formula": "VOF2", "space_group": "Cc", "share_of_atoms": 0.25, "formation_energy_eV_per_atom": -2.88, "structure_is_from": "our own calculations"}], "energy_above_that_mixture_meV_per_atom": 37}, "structure": {"cell": {"a": 5.188, "b": 5.216, "c": 8.87, "alpha": 74.43, "beta": 75.56, "gamma": 62.01}, "sites": [["V", "1a", 0, 0, 0], ["V", "1a", 0.2402, 0.2514, 0.2273], ["V", "1a", 0.4923, 0.4838, 0.4924], ["V", "1a", 0.7489, 0.7568, 0.7518], ["O", "1a", 0.2202, 0.5792, 0.632], ["O", "1a", 0.2199, 0.1392, 0.0706], ["O", "1a", 0.4012, 0.8813, 0.8142], ["O", "1a", 0.393, 0.3401, 0.386], ["O", "1a", 0.7172, 0.0875, 0.1337], ["O", "1a", 0.8837, 0.8205, 0.8831], ["O", "1a", 0.907, 0.3781, 0.3142], ["F", "1a", 0.2471, 0.6108, 0.1082], ["F", "1a", 0.3763, 0.8606, 0.3539], ["F", "1a", 0.7262, 0.6367, 0.5632], ["F", "1a", 0.7438, 0.1097, 0.6031], ["F", "1a", 0.8561, 0.3527, 0.8388]], "relaxed_in": "r²SCAN+U (U = 1 eV on V)", "before_relaxation": {"source": "a calculated one from the Materials Project", "space_group": "P1", "cell": {"a": 5.239, "b": 5.327, "c": 9.036, "alpha": 74.11, "beta": 74.82, "gamma": 61.76}, "sites": [["V", "1a", 0, 0, 0], ["V", "1a", 0.246, 0.2509, 0.2275], ["V", "1a", 0.4931, 0.4846, 0.4915], ["V", "1a", 0.7466, 0.7607, 0.7515], ["O", "1a", 0.2133, 0.5784, 0.6337], ["O", "1a", 0.2162, 0.1447, 0.0724], ["O", "1a", 0.3898, 0.8958, 0.8162], ["O", "1a", 0.3975, 0.3333, 0.3879], ["O", "1a", 0.713, 0.0805, 0.1396], ["O", "1a", 0.8831, 0.8198, 0.8832], ["O", "1a", 0.9052, 0.3868, 0.3178], ["F", "1a", 0.2512, 0.6118, 0.1088], ["F", "1a", 0.3629, 0.8621, 0.3557], ["F", "1a", 0.7153, 0.6463, 0.5654], ["F", "1a", 0.7441, 0.1143, 0.6055], ["F", "1a", 0.8393, 0.3613, 0.8444]]}}, "notes_on_the_results": {"notes": ["DFT reaches this structure both by itself and after a learned potential has taken the relaxation's first steps. No distortion of lower symmetry was looked for, except any that an order of spins or orbitals brings, so the crystal may be unstable against one.", "Through their 4 O and 2 F, V1 and V2 each share corners with 6 V (V–O/F–V 143 to 176°). Through their 3 O and 3 F, V3 and V4 each share corners with 6 V (V–O/F–V 140 to 176°).", "The strongest bonds, judged by their lengths, form a three-dimensional network, which would be layers without the V–O bonds of 2.22 Å or more.", "Another structure of this formula, one from the Materials Project in space group P1 too but with its atoms arranged differently, lies 26 meV per atom below the crystal. That structure has a formation energy of −2.564 eV per atom and 12.3 Å³ per atom, and is listed with 16 atoms in its primitive cell. On its own mesh of k-points, that structure's gap is 0.8 eV in r²SCAN+U (a full calculation may find another magnetic order, and a gap that differs by about 1 eV).", "The V₂O₅ in the mixture lies 11 meV per atom below a measured form, which is in space group Pmmn (COD 2020756).", "Occupations of the d shells' natural orbitals, out of 1 for each spin, with U = 1 eV on V: V1, majority 0.87, 0.37, 0.31, 0.29, 0.22 and minority 0.33, 0.24, 0.22 × 2, 0.09; V2, majority 0.40, 0.39, 0.33, 0.29, 0.28 and minority 0.38, 0.32, 0.28, 0.27, 0.21; V3, 0.38, 0.35, 0.31, 0.27, 0.25 in both spins; V4, majority 0.39, 0.37, 0.34, 0.29, 0.27 and minority 0.37, 0.33, 0.29, 0.27, 0.21.", "The electrons with a U may settle in several states, and this is the lowest that a search found in this cell."]}, "run_times": {"relaxation_and_ground_state": ["The learned potential PET-OMat, first guess at the structure, which DFT may not use (16 atoms): 12 s on 4 vCPUs (AMD EPYC).", "r²SCAN+U single point, 22 runs: from 11 s (32 atoms, 12 k-points, spin-polarised, light settings) to 78 s (32 atoms, 112 k-points, spin-polarised) on 16 vCPUs, summing to 12 min.", "r²SCAN+U single point (16 atoms, 60 k-points, light settings): 19 s on 4 vCPUs (Intel Xeon).", "r²SCAN+U search for the lowest filling of the orbitals, 3 runs (spin-polarised, light settings): from 35 s (16 atoms, 12 k-points) to 70 s (32 atoms, 8 k-points) on 4 vCPUs (Intel Xeon), summing to 2.3 min.", "r²SCAN+U relaxation, 4 runs (16 atoms): from 19 s (60 k-points, 9 steps) to 60 s (60 k-points, spin-polarised, 12 steps) on 16 vCPUs (Intel Xeon), summing to 2.1 min.", "r²SCAN+U single point with band energies, 3 runs (32 atoms, 96 k-points, spin-polarised): from 63 s (bands at 15 k-points) to 2.7 min (bands at 69 k-points) on 16 vCPUs (Intel Xeon), summing to 6.2 min.", "Together these used 5.5 vCPU-hours."]}}